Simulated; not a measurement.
{"formula": "YMnRuGe2", "space_group": "I-4m2", "property": "surface energy and work function", "of": {"face": "(0 0 1)", "terminations": ["half a plane of Y, with Ge at 1.27 Å beneath it as cut", "half a plane of Y, with Ge at 1.27 Å beneath it as cut"]}, "method": {"name": "r²SCAN on a slab", "program": "dft", "known_error": "In our r²SCAN tests on four faces of Fe and Ni, work functions were 0.25 to 1.0 eV too low, and Fe's mean surface energy matched measurement; other magnets' are untested."}, "notes": ["The slab was started in the crystal's magnetic order, and no other was tried at the face.", "The surface stress is rough: in our test on one face of a metal, it went from 0.8 to 1.9 N/m with the mesh and the thickness.", "The moments are sizes, for each element's outermost atoms, however deep those lie. Each is within a sphere whose radius is about 0.4 of its atom's shortest bond, so a change in that bond at the face changes the value by that alone.", "The cut leaves half of one plane on each side, and a face that ends in a whole plane can have very different values.", "The cut breaks 24.7 Y–Ge (3.11 Å), 12.4 Y–Mn (3.36 Å), 12.4 Y–Ru (3.36 Å) and 6.2 Ge–Ge (2.54 Å) bonds per nm², for the two new faces together.", "The slab's two sides end in the same planes, but their atoms may lie differently, so its energy and stress are their means, and any pair of numbers has one for each.", "The slab is bare and stoichiometric. A learned potential (PET-OMat) chose its cut and starting positions, from which r²SCAN relaxed it, with its middle held. A reconstruction may have been missed, and no other thickness was tried.", "The remaining notes are on the crystal's structure and ground state.", "r²SCAN can give a metal moments that are too large, or that the real one lacks, and can choose the wrong order."], "values": {"mean_surface_energy_J_per_m2": 1.54, "work_function_eV": [2.93, 3.11], "mean_tensile_surface_stress_averaged_over_directions_N_per_m": 1.0, "outer_atoms_move_out_from_slab_middle_A": [{"Y": -0.39}, {"Y": -0.46}], "moment_within_spheres_of_topmost_atoms_μB": [{"Mn": 3.42}, {"Mn": 3.35}], "their_moment_within_spheres_in_the_crystal_μB": [{"Mn": 3.26}, {"Mn": 3.26}]}, "structure": {"cell": {"a": 4.024, "c": 10.745}, "sites": [["Y", "2a", 0, 0, 0], ["Mn", "2c", 0, 0.5, 0.25], ["Ru", "2d", 0, 0.5, 0.75], ["Ge", "4e", 0, 0, 0.382]], "relaxed_in": "r²SCAN", "starting_structure": "a calculated one from the Alexandria database", "slab": {"atoms": 20, "thickness_A": 10.7, "surface_cell": {"a": 4.02, "b": 8.05, "gamma": 90.0}}}, "ground_state": {"method": "r²SCAN", "program": "dft", "energy_above_hull_meV_per_atom": 0, "magnetic_order": "ferromagnetic"}, "notes_on_the_results": {"notes": ["Another cut of this face gives 1.51 J/m², as the mean of its two sides.", "Another cut of this face gives 1.57 J/m²."]}, "run_times": {"this_property": ["The learned potential PET-OMat, first guess at the structure, which DFT may not use (5 atoms): 8 s on 4 vCPUs (AMD EPYC).", "The learned potential PET-OMat, screening and relaxations of candidate slabs, 3 runs (at most 96 atoms): from 30 s (1 face) to 1.9 min (13 faces) on 16 vCPUs (Intel Xeon), summing to 3.1 min.", "r²SCAN relaxation in a fixed cell, 7 runs (spin-polarised, cell with vacuum): from 19 s (10 atoms, 81 k-points, 4 steps) to 3.8 min (40 atoms, 25 k-points, 5 steps) on 16 vCPUs (AMD EPYC), summing to 11 min.", "r²SCAN single point, 14 runs (spin-polarised): from 28 s (10 atoms, 196 k-points, cell with vacuum) to 4.3 min (40 atoms, 49 k-points, cell with vacuum) on 16 vCPUs, summing to 23 min.", "Together these used 9.7 vCPU-hours.", "These runs were for 7 cuts of its faces together."]}}